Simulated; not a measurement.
{"series": "Sc(Me-amd)3* (Me-amd is N,N'-dimethylacetamidinate, C4H9N2), on the clean faces of conductors", "what_changes": "the face", "about": "These values are gathered from the members' own records, and the series may have further members that aren't given here. A pair of members is compared in the methods that have both. The methods disagree on it if two put it in opposite orders, each by more than any stated margin, and it's otherwise too close to tell if one is within that margin. Signs are counted likewise. A percentage is null where the mean size is within the margin. Agreement between methods doesn't show that they're right.", "quantities": [{"quantity": "the energy of Sc(Me-amd)3(g) → Sc(Me-amd)3*, in eV", "methods_and_checks": ["Plane-wave PAW DFT. rev-vdW-DF2 made the structures and vibrations, from starts that learned potentials proposed, and r²SCAN+rVV10, optB88-vdW and RPBE are single points on those structures. optB88-vdW is close kin to rev-vdW-DF2, so their agreement shows little, and RPBE has no dispersion, so it binds large fragments too weakly. A star marks what is adsorbed. Each fragment is alone in its cell on a clean face, where a film that grows is crowded and rough. Energies are electronic, with no zero-point energy unless they say so. Against 9 binding energies of H, O and small molecules on Ru, Rh and Ir, derived from measurements, the mean absolute error was 0.33 eV (29% of the mean size) in rev-vdW-DF2, 0.49 (43%) in r²SCAN+rVV10, 0.33 (29%) in optB88-vdW and 0.29 (25%) in RPBE. In rev-vdW-DF2, all of them were too strong. RPBE's error is mostly that of NH₃ and two alkanes, which it binds too weakly or not at all. In rev-vdW-DF2, 7 differences between them of over 0.2 eV (0.61 on average) were 25% off, and 100% had the right sign. So rev-vdW-DF2 missed our pass mark (0.2 eV and 25%, with differences under 50% off and 85% right in sign). Trends between faces are barely tested. No measured case had a halogen, a precursor or a large ligand, or was on Mo or a compound. In all 26 whole reactions that were checked against tabulated enthalpies (of metal halides, carbonyls and RuO₄), all four methods put the way from the gaseous precursor to the film too far uphill, by a mean 1.6 to 1.9 eV a molecule (47% to 57% of the mean size). Their spread doesn't show this error, and how it's shared among the steps is unknown."], "members": [{"member": "Al₃Sc(111)", "rev-vdW-DF2": -2.61, "r²SCAN+rVV10": -2.73, "optB88-vdW": -2.78, "RPBE": 0.24}, {"member": "ScSi(010)", "rev-vdW-DF2": -4.05, "r²SCAN+rVV10": -4.23, "optB88-vdW": -4.31, "RPBE": -0.87}], "agreement": {"margin": 0.05, "all methods but RPBE": {"on_each_member's_sign": {"agree": 2, "disagree": 0}, "on_each_pair's_order": {"agree": 1, "disagree": 0}}, "all methods": {"on_each_member's_sign": {"agree": 1, "disagree": 1}, "on_each_pair's_order": {"agree": 1, "disagree": 0}}, "r²SCAN+rVV10 against rev-vdW-DF2": {"on_each_member's_sign": {"agree": 2, "disagree": 0}, "on_each_pair's_order": {"agree": 1, "disagree": 0}, "mean_difference": -0.15, "mean_absolute_difference_as_percent_of_the_mean_size": 4.5, "mean_absolute_difference_in_changes_between_members_as_percent_of_their_mean_size": 4.2}, "optB88-vdW against rev-vdW-DF2": {"on_each_member's_sign": {"agree": 2, "disagree": 0}, "on_each_pair's_order": {"agree": 1, "disagree": 0}, "mean_difference": -0.215, "mean_absolute_difference_as_percent_of_the_mean_size": 6.5, "mean_absolute_difference_in_changes_between_members_as_percent_of_their_mean_size": 6.2}, "RPBE against rev-vdW-DF2": {"on_each_member's_sign": {"agree": 1, "disagree": 1}, "on_each_pair's_order": {"agree": 1, "disagree": 0}, "mean_difference": 3.01, "mean_absolute_difference_as_percent_of_the_mean_size": 90.5, "mean_absolute_difference_in_changes_between_members_as_percent_of_their_mean_size": 22.9}}}]}